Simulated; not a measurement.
{"formula": "Y4AuGaO", "space_group": "Cmcm", "property": "optical response and colour of a metal", "method": {"name": "r²SCAN", "program": "dft", "known_error": "In our tests on 21 metals, its reflectance near 633 nm missed the measured one by 4 percentage points in the median, but by 19 to 28 in copper, TiN and AuAl₂, and in an earlier test by 38 in VN."}, "notes": ["The spectrum is that of independent particles, without local fields or spin–orbit coupling. The free electrons' damping isn't calculated, but taken as 0.1 eV. The transitions between bands are smeared by 0.1 eV, and their lifetimes, which would smooth peaks and dips, are left out.", "A reflectance is a flat surface's at normal incidence, and the colour is that of its mirror reflection in daylight. They and ε are means over polarisations. The film is free-standing and has that mean ε, and the sunlight is AM1.5G. The sphere is far smaller than the wavelength, and a value for a range is a mean over photon energy."], "caution": "Some of these results are doubtful; see the notes after them.", "values": {"unscreened_plasma_energy_of_free_electrons_eV": null, "polarisation_of_plasmon_and_onset": "none, as they are those of the mean ε", "lowest_plasmon_eV": null, "interband_onset_eV": null, "reflectance_percent": {"450 nm": 48, "550 nm": 52, "633 nm": 54, "650 nm": 53}, "permittivity_at_633_nm": {"ε1": 0.23, "ε2": 20}, "interband_ε2": {"0.5 eV": 12, "0.75 eV": 26, "1 eV": 33, "1.25 eV": 31, "1.5 eV": 27, "2 eV": 19, "3 eV": 9.9, "5 eV": 4.3}, "colour_CIELAB": {"L*": 77, "a*": 1, "b*": 4, "C*": 4}, "sunlight_absorbed_by_an_opaque_piece_percent": 47, "daylight_through_a_10_nm_film_percent": 27, "width_of_hyperbolic_range_eV": 0.0, "absorption_of_a_small_sphere_in_water_um2_per_um3": {"400 to 700 nm": 20, "700 to 1350 nm": 4.4}, "mean_interband_ε2_from_800_to_2500_nm": 27}, "structure": {"cell": {"a": 6.604, "b": 14.656, "c": 6.595}, "sites": [["Y", "4c", 0, 0.0666, 0.25], ["Y", "4c", 0, 0.427, 0.25], ["Y", "8d", 0.25, 0.25, 0], ["Au", "4c", 0, 0.879, 0.25], ["Ga", "4c", 0, 0.6236, 0.25], ["O", "4c", 0, 0.2546, 0.25]], "relaxed_in": "r²SCAN", "starting_structure": "a calculated one from the Alexandria database"}, "ground_state": {"method": "r²SCAN", "program": "dft", "energy_above_hull_meV_per_atom": 62, "magnetic_order": "none"}, "notes_on_the_results": {"notes": ["In this method it is a semimetal, whose few free carriers depend on how the Fermi level is smeared. Their plasma energy comes out about 0.9 eV (0.8 along a, 1.1 along b and 0.8 along c), which is too rough to count as a value, and the plasmon gets none either.", "Up to 8 eV, the mean ε₂ of the transitions between bands has local peaks of 35 at 1.0 eV and 6.1 at 6.5 eV. It is already over 1 at 0.3 eV, the lowest energy that is looked at, so no onset is given.", "At 633 nm, by axis, ε is 1.7 + 19i along a, −4.0 + 20i along b and 3.0 + 20i along c. Depending on the polarisation, it reflects 51% along a, 58% along b and 52% along c, a contrast of 7 points.", "Between 0.5 and 5 eV, a small sphere of it in water absorbs with its most prominent peak at 4.84 eV, where its cross-section for each volume is 72 μm² per μm³ and ε is −0.79 + 4.8i for the polarisation that absorbs most. The sphere's plasmon needs ε₁ near −3.5 and a small ε₂.", "From 5.54 eV to 6.31 eV, ε₁ is negative for one polarisation and positive for another, and that is the widest of several such stretches. But to count as hyperbolic it has to be larger in size than ε₂ in both, and no such range is 0.05 eV wide. Within that stretch it comes nearest at 6.08 eV, where ε is −0.57 + 4.9i along a, 1.3 + 6.3i along b and −0.78 + 5.0i along c.", "The remaining notes are on the crystal's structure and ground state.", "The ground state's bands, in r²SCAN, touch or overlap only slightly, and that functional can close a real gap."]}, "run_times": {"this_property": ["r²SCAN single point with independent-particle optics (14 atoms, 200 k-points, 100-point k-mesh for the optics, 213 bands, k·p interpolation between the k-points): 2.8 min on 4 vCPUs (AMD EPYC)."]}}